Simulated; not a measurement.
{"material": "amorphous Ba₀.₈Ta₀.₂O₁.₃ on GaN", "family": "amorphous insulators on GaN and silicon carbide", "design": {"channel": "GaN", "host": "Ba", "guest": "Ta", "share": 0.2, "nitrogen": 0}, "what": "one cell of amorphous Ba₀.₈Ta₀.₂O₁.₃", "formula": "Ba32Ta8O52", "method": "Quenched from the melt with the learned potential PET-MAD, which also gave the vibrations, and relaxed with its cell in r²SCAN (our DFT code). The gap with vibrations is from one snapshot, so its difference from the gap at rest is noisy. A gap is at Γ. It passes over one filled level for every 20 anions, and up to as many empty ones that are spread over fewer than ten atoms. Our DFT code is version 0.2.0, and VASP is version 6.6.1, in our patched build r10. PET-MAD gives forces in two ways, as the gradient of its energy and by a quicker direct prediction, which needn't agree with it. This cell was quenched with the gradient, and the glasses in the method's own check against measurements with the direct forces. The optical permittivity is from r²SCAN in VASP.", "check_against_measurements": {"summary": "Barriers for holes were compared with 18 photoemission values from three groups, mostly of simple oxides on GaN. A change of insulator within one group's values was 0.63 eV off, against 1.03 eV for predicting no change, but among the metal oxides alone it was hardly better than predicting no change. Barriers for electrons failed the same check (1.6 eV off, no better than no change), and oxynitrides, the interface's own dipole and the other properties are unchecked.", "properties": {"barrier for holes": {"bar": "missed, with an error in a change of 0.63 eV, where 0.5 was allowed and predicting no change gives 1.03", "least_change_taken_as_resolved": "0.65 eV"}}, "failed": {"barrier for electrons": "an error in a change of 1.63 eV, against a bar of 0.50 and 1.60 for predicting no change"}}, "known_limit": "Against 12 measured cases on GaN and SiC, ten of this method's conduction edges were within about 0.8 eV, as often high as low. MgO's was about 3 eV too low, and that of an oxide of Al and Ti 1.5 eV too high. So a change in the barrier for electrons between insulators was no better than predicting none.", "caveats": ["By our own rule, a cell is partly crystallised if its cations' strongest Bragg peak is over half a perfect crystal's. Glassy ones have 0.15 to 0.4 of it, and some lie between.", "The hybrid's gaps of these glasses can miss those of real films by about 2 eV either way. Silica's is 9.9 eV against a measured 8.9 (Afanas'ev and Stesmans, 2000), and MgO's barriers on GaN are 2.3 eV for holes and 0.1 for electrons, against a measured 1.2 and 2.8 (Supardan and colleagues, 2019)."], "quench_ps": 14.1, "partly_crystallised": false, "density_g_cm3": 5.716, "optical_permittivity_zz": 3.483, "gap_ev": {"r2scan": 3.093, "hse06": 3.995, "dielectric_dependent_pbe0": 5.031, "dielectric_dependent_pbe0_with_vibrations": 4.728}, "cations": {"Ba": {"anions_around": 5.625, "median_bond_angstrom": 2.71}, "Ta": {"anions_around": 4.625, "median_bond_angstrom": 1.877}}, "largest_force_left_ev_angstrom": 0.041, "structure_from_learned_potential": {"lattice_angstrom": [[12.587, 0.0, 0.0], [0.0, 12.587, 0.0], [0.0, 0.0, 12.587]], "sites_fractional": [["O", 0.0154, 0.5523, 0.5686], ["Ta", 0.7472, 0.132, 0.0576], ["Ta", 0.0168, 0.7808, 0.2223], ["Ba", 0.9215, 0.215, 0.5576], ["O", 0.033, 0.4413, 0.9605], ["Ba", 0.1767, 0.1758, 0.6495], ["Ba", 0.1322, 0.5501, 0.1063], ["Ba", 0.7585, 0.6203, 0.1702], ["O", 0.0832, 0.7663, 0.0915], ["Ta", 0.0621, 0.9003, 0.7365], ["O", 0.5923, 0.0392, 0.7629], ["O", 0.2953, 0.6375, 0.0377], ["O", 0.7607, 0.73, 0.9847], ["Ba", 0.7076, 0.2412, 0.3315], ["Ba", 0.3951, 0.1831, 0.0889], ["O", 0.1897, 0.9736, 0.6855], ["O", 0.2277, 0.7394, 0.4997], ["O", 0.9159, 0.9284, 0.7744], ["O", 0.6732, 0.9029, 0.3482], ["Ba", 0.165, 0.2336, 0.3063], ["Ba", 0.3718, 0.4095, 0.6284], ["O", 0.6885, 0.2363, 0.9621], ["O", 0.4355, 0.3544, 0.9773], ["Ta", 0.3683, 0.7334, 0.4525], ["O", 0.4355, 0.9085, 0.0795], ["O", 0.0077, 0.2207, 0.7575], ["O", 0.5664, 0.5761, 0.1695], ["Ba", 0.0709, 0.134, 0.9382], ["O", 0.3665, 0.8443, 0.3497], ["O", 0.2683, 0.5178, 0.779], ["Ba", 0.8813, 0.498, 0.4077], ["O", 0.7029, 0.8037, 0.5579], ["O", 0.0946, 0.1423, 0.4655], ["O", 0.7849, 0.4205, 0.2299], ["O", 0.0542, 0.9002, 0.2996], ["Ba", 0.8651, 0.9949, 0.3152], ["Ba", 0.4186, 0.7118, 0.179], ["O", 0.6188, 0.1255, 0.1392], ["O", 0.0982, 0.9423, 0.8871], ["O", 0.5061, 0.312, 0.2778], ["Ba", 0.4022, 0.9721, 0.7042], ["Ta", 0.735, 0.6216, 0.8902], ["O", 0.838, 0.6178, 0.7846], ["O", 0.5614, 0.4287, 0.6938], ["Ba", 0.2815, 0.7097, 0.7016], ["Ba", 0.5676, 0.6545, 0.6432], ["Ba", 0.1601, 0.5474, 0.4232], ["O", 0.2038, 0.2169, 0.0686], ["O", 0.3245, 0.3066, 0.4497], ["Ba", 0.5701, 0.882, 0.9348], ["Ba", 0.9033, 0.7204, 0.6041], ["Ba", 0.4248, 0.5553, 0.9177], ["O", 0.8313, 0.1524, 0.186], ["Ba", 0.1659, 0.9397, 0.4637], ["Ba", 0.5395, 0.2498, 0.813], ["Ba", 0.605, 0.3881, 0.0964], ["O", 0.5161, 0.1179, 0.4369], ["O", 0.4291, 0.8157, 0.5718], ["Ba", 0.7913, 0.0845, 0.7951], ["O", 0.7836, 0.3428, 0.4879], ["Ba", 0.0575, 0.5441, 0.7723], ["Ba", 0.6435, 0.0162, 0.554], ["Ta", 0.6776, 0.7732, 0.4168], ["Ba", 0.2594, 0.8419, 0.9839], ["Ba", 0.8615, 0.3465, 0.8617], ["Ba", 0.9182, 0.8583, 0.9701], ["Ba", 0.2422, 0.3468, 0.9051], ["O", 0.3989, 0.5995, 0.5485], ["O", 0.5556, 0.328, 0.4945], ["O", 0.0184, 0.8845, 0.5901], ["Ba", 0.9419, 0.3376, 0.1407], ["O", 0.5985, 0.6548, 0.8454], ["O", 0.3347, 0.2397, 0.7584], ["Ba", 0.4933, 0.9797, 0.2625], ["O", 0.3583, 0.15, 0.2907], ["O", 0.3935, 0.8272, 0.8324], ["O", 0.7942, 0.0959, 0.4672], ["O", 0.0812, 0.7542, 0.762], ["Ba", 0.5153, 0.5083, 0.366], ["O", 0.7401, 0.4975, 0.9688], ["O", 0.5463, 0.7081, 0.4039], ["O", 0.789, 0.6892, 0.3725], ["O", 0.0665, 0.4072, 0.2866], ["Ta", 0.4381, 0.2336, 0.3849], ["O", 0.6911, 0.5248, 0.5438], ["O", 0.753, 0.9994, 0.9884], ["Ta", 0.6661, 0.3818, 0.5857], ["O", 0.3444, 0.6213, 0.3428], ["O", 0.0308, 0.6494, 0.2875], ["O", 0.7317, 0.2886, 0.6917], ["O", 0.885, 0.1803, 0.9815], ["O", 0.8798, 0.8115, 0.184]]}, "structure_after_r2scan": {"lattice_angstrom": [[12.385, 0.171, 0.483], [0.171, 12.433, -0.086], [0.483, -0.086, 12.613]], "sites_fractional": [["O", 0.0386, 0.539, 0.5552], ["Ta", 0.7418, 0.1262, 0.0654], ["Ta", 0.0184, 0.7806, 0.2106], ["Ba", 0.9132, 0.1937, 0.5702], ["O", 0.0245, 0.4229, 0.9722], ["Ba", 0.1936, 0.2022, 0.6215], ["Ba", 0.1282, 0.5405, 0.1001], ["Ba", 0.7735, 0.6128, 0.1623], ["O", 0.0721, 0.7549, 0.0708], ["Ta", 0.0562, 0.9147, 0.7154], ["O", 0.569, 0.0242, 0.7761], ["O", 0.3034, 0.6362, 0.0552], ["O", 0.7991, 0.7157, 0.9706], ["Ba", 0.7, 0.2439, 0.3538], ["Ba", 0.3935, 0.1432, 0.0599], ["O", 0.1723, 0.9998, 0.6475], ["O", 0.2259, 0.7439, 0.5099], ["O", 0.9416, 0.9941, 0.7875], ["O", 0.6827, 0.9084, 0.3517], ["Ba", 0.1455, 0.2134, 0.267], ["Ba", 0.3866, 0.4249, 0.6238], ["O", 0.6819, 0.2242, 0.9631], ["O", 0.4292, 0.3497, 0.9733], ["Ta", 0.3744, 0.7435, 0.4698], ["O", 0.4333, 0.9291, 0.0751], ["O", 0.0428, 0.2761, 0.7461], ["O", 0.5793, 0.5849, 0.1779], ["Ba", 0.0753, 0.1264, 0.9015], ["O", 0.372, 0.8516, 0.3623], ["O", 0.2654, 0.5096, 0.7833], ["Ba", 0.898, 0.4888, 0.3997], ["O", 0.7198, 0.8128, 0.5603], ["O", 0.0453, 0.1234, 0.4196], ["O", 0.7777, 0.4184, 0.2427], ["O", 0.0801, 0.8988, 0.2683], ["Ba", 0.8838, 0.0071, 0.3363], ["Ba", 0.4217, 0.7106, 0.1897], ["O", 0.6078, 0.1442, 0.1532], ["O", 0.1478, 0.9276, 0.8471], ["O", 0.4982, 0.3383, 0.2966], ["Ba", 0.3576, 0.9731, 0.7414], ["Ta", 0.7483, 0.6084, 0.8874], ["O", 0.8466, 0.5701, 0.7748], ["O", 0.5617, 0.4456, 0.7166], ["Ba", 0.254, 0.706, 0.7169], ["Ba", 0.5648, 0.6847, 0.6584], ["Ba", 0.1793, 0.5471, 0.4041], ["O", 0.1947, 0.1814, 0.0524], ["O", 0.3047, 0.3041, 0.4586], ["Ba", 0.5682, 0.8717, 0.9251], ["Ba", 0.9142, 0.7023, 0.6047], ["Ba", 0.4271, 0.5623, 0.906], ["O", 0.8229, 0.1409, 0.1908], ["Ba", 0.1668, 0.94, 0.4441], ["Ba", 0.5285, 0.2577, 0.8133], ["Ba", 0.5837, 0.3834, 0.1017], ["O", 0.5016, 0.1345, 0.4255], ["O", 0.4188, 0.8377, 0.5854], ["Ba", 0.7552, 0.0866, 0.7984], ["O", 0.7993, 0.3442, 0.5026], ["Ba", 0.0559, 0.4888, 0.7498], ["Ba", 0.6047, 0.0125, 0.5581], ["Ta", 0.6925, 0.7792, 0.4217], ["Ba", 0.26, 0.8377, 1.0], ["Ba", 0.8549, 0.3392, 0.8699], ["Ba", 0.9249, 0.8671, 0.9686], ["Ba", 0.2352, 0.3387, 0.9098], ["O", 0.4032, 0.6157, 0.5725], ["O", 0.5741, 0.3508, 0.518], ["O", 0.0011, 0.8914, 0.5804], ["Ba", 0.9354, 0.3233, 0.1356], ["O", 0.6158, 0.6655, 0.8537], ["O", 0.3257, 0.2092, 0.7629], ["Ba", 0.5091, 0.981, 0.2593], ["O", 0.3507, 0.1575, 0.2673], ["O", 0.3927, 0.7885, 0.8421], ["O", 0.768, 0.0954, 0.4906], ["O", 0.0394, 0.7672, 0.7516], ["Ba", 0.564, 0.5221, 0.3759], ["O", 0.7312, 0.4909, 0.9746], ["O", 0.5556, 0.7247, 0.4306], ["O", 0.7883, 0.6742, 0.3642], ["O", 0.0739, 0.4046, 0.2615], ["Ta", 0.4149, 0.2388, 0.3684], ["O", 0.7085, 0.5404, 0.5641], ["O", 0.737, 0.9907, 0.999], ["Ta", 0.6797, 0.3979, 0.6056], ["O", 0.3725, 0.6238, 0.3635], ["O", 0.0371, 0.6513, 0.2808], ["O", 0.7326, 0.292, 0.7084], ["O", 0.883, 0.1664, 0.9834], ["O", 0.8789, 0.8237, 0.1914]]}, "run_times": ["r²SCAN and HSE06 on the channel's crystal in our DFT code (4 atoms): 11 s on 16 vCPUs (Intel Xeon).", "melt and quench of the insulator on the channel with PET-MAD, 10 runs (269 atoms): 877 to 1,383 s each on 16 vCPUs (AMD EPYC, Intel Xeon).", "r²SCAN relaxation of the stack in our DFT code, 10 runs (359 atoms): 505 to 1,134 s each on 16 vCPUs (Intel Xeon).", "melt, quench and vibrations of the glass with PET-MAD, on its energy's gradient, 6 runs (92 atoms): 3,122 to 3,246 s each on 4 vCPUs (AMD EPYC).", "r²SCAN relaxation of the glass in our DFT code, 6 runs (92 atoms): 206 to 1,725 s each on 16 vCPUs (AMD EPYC, Intel Xeon).", "levels of the glass in our DFT code, once with HSE06 and twice with dielectric-dependent PBE0, 6 runs (92 atoms): 307 to 773 s each on 16 vCPUs (AMD EPYC, Intel Xeon)."]}